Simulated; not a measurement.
{"formula": "TlCuSnCl6", "space_group": "P-31c", "property": "Mössbauer parameters", "of": {"nucleus": "119Sn"}, "method": {"name": "r²SCAN+rVV10", "program": "dft", "known_error": "In our tests its isomer shifts missed 27 measured ones by 0.12 mm/s on average, and its splittings were typically a quarter off, and too large for tin(II)."}, "notes": ["The parameters are for atoms at rest. Velocities are for the γ ray of 23.87 keV. The splitting has the sign of eQVzz, for the excited level's tabulated quadrupole moment Q of −132 mb (Stone, IAEA, INDC(NDS)-0833, 2021).", "The isomer shift is against CaSnO₃ or SnO₂, from the density at the nucleus by a straight line that is fitted to the measured shifts of 27 sites. How well it ranks similar crystals hasn't been tested.", "Spin–orbit coupling is left out, which can move the gradients at and beside Tl and Sn. In our tests it moved some heavy elements' by next to nothing, and Bi's in Bi₂Se₃ by over half.", "The remaining notes are on the crystal's structure and ground state.", "r²SCAN binds monovalent Cu in halides too weakly against divalent Cu and the metal, by 0.3 to 0.5 eV for each Cu atom in our tests against measurement. So it makes the real CuCl, CuBr and CuI unstable, and halides with less Cu too stable.", "r²SCAN+rVV10 puts Cu's and Ag's filled d levels too high, so such a compound's gap is typically 1 to 2 eV too narrow, and can close."], "structure": {"cell": {"a": 6.452, "c": 13.853}, "sites": [["Tl", "2b", 0, 0, 0], ["Cu", "2c", "1/3", "2/3", 0.25], ["Sn", "2d", "2/3", "1/3", 0.25], ["Cl", "12i", 0.0051, 0.3707, 0.6483]], "relaxed_in": "r²SCAN+rVV10", "starting_structure": "a calculated one from the Alexandria database"}, "values": {"sites": {"Sn": {"isomer_shift_mm_per_s": 0.92, "quadrupole_splitting_mm_per_s": -0.02, "Vzz_1e21_V_per_m2": 0.27, "asymmetry": 0, "Vzz_axis": "along c"}}}, "ground_state": {"method": "r²SCAN+rVV10", "program": "dft", "energy_above_hull_meV_per_atom": 63, "magnetic_order": "none"}, "notes_on_the_results": {"notes": ["By Löwdin's projections, Sn's valence shell holds 1.11 s and 1.74 p electrons, of which the p orbital along the axis of Vzz holds 0.58 electrons, and the two across it 0.58 each on average. These counts move charge from anions to cations, so they compare only between sites with like neighbours, and to about 0.03 electron. In our tests an imbalance of under 0.2 electron followed the gradient poorly. In a few test crystals an s electron was worth about +3.6 mm/s of shift, and a p electron −0.4."]}, "run_times": {"this_property": ["r²SCAN+rVV10 single point with electric field gradients (18 atoms, 108 k-points): 37 s on 16 vCPUs (Intel Xeon).", "r²SCAN+rVV10 single point (18 atoms, 108 k-points): 9 s on 16 vCPUs (AMD EPYC).", "Together these used 12 vCPU-minutes."]}}